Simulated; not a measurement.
{"series": "Na_ad in monolayer WSe₂", "what_changes": "the biaxial strain", "about": "These values are gathered from the members' own records, and the series may have further members that aren't given here. A pair of members is compared in the methods that have both. The methods disagree on it if two put it in opposite orders, each by more than any stated margin, and it's otherwise too close to tell if one is within that margin. Signs are counted likewise. A percentage is null where the mean size is within the margin. Agreement between methods doesn't show that they're right.", "quantities": [{"quantity": "the neutral defect's formation energy, with every element from its own phase, in eV", "methods_and_checks": ["Plane-wave DFT, of single defects or pairs in free-standing monolayers, in cells of 72 to 252 sites at Γ, with no spin–orbit coupling. Each charge's lowest shape and spin was searched for, and charged cells are corrected to a lone defect. HSE06, r²SCAN+rVV10 and rev-vdW-DF2 are relaxed on their own lattices. The screened hybrid, whose exact exchange follows the sheet's screening, is a single point on HSE06's structure. X_Y is X on a site of Y, v a vacancy, ad an adatom and i an interstitial. The levels missed their lab check, by about 15% of the gap against 12 that were measured on substrates, and ordered those no better than chance. HSE06's type of doping was right in 24 of 26 cases. No formation energy was checked against a measurement."], "members": [{"member": "-2%", "HSE06": 0.53, "r²SCAN+rVV10": 0.29, "rev-vdW-DF2": 0.25}, {"member": "0%", "note": "The defect overlaps its images, so this value depends on the cell's size. In r²SCAN+rVV10 it moves by +0.14 eV from Γ to the zone's boundary. In r²SCAN+rVV10 and r²SCAN+rVV10 in the large cell a carrier spreads over the cell, unlike in HSE06.", "HSE06": 0.51, "r²SCAN+rVV10": 0.24, "rev-vdW-DF2": 0.26}, {"member": "+2%", "note": "A carrier spreads over the cell, so this value depends on the cell's size. In r²SCAN+rVV10 it moves by +0.28 eV from Γ to the zone's boundary.", "HSE06": 0.17, "r²SCAN+rVV10": -0.1, "rev-vdW-DF2": 0.07}, {"member": "+4%", "note": "A carrier spreads over the cell, so this value depends on the cell's size. In r²SCAN+rVV10 it moves by +0.29 eV from Γ to the zone's boundary.", "HSE06": -0.18, "r²SCAN+rVV10": -0.42, "rev-vdW-DF2": -0.23}], "agreement": {"margin": 0.1, "all methods": {"on_each_member's_sign": {"agree": 3, "disagree": 0, "too_close_to_tell": 1}, "on_each_pair's_order": {"agree": 5, "disagree": 0, "too_close_to_tell": 1}}, "r²SCAN+rVV10 against HSE06": {"on_each_member's_sign": {"agree": 3, "disagree": 0, "too_close_to_tell": 1}, "on_each_pair's_order": {"agree": 5, "disagree": 0, "too_close_to_tell": 1}, "mean_difference": -0.255, "mean_absolute_difference_as_percent_of_the_mean_size": 73.4, "mean_absolute_difference_in_changes_between_members_as_percent_of_their_mean_size": 4.9}, "rev-vdW-DF2 against HSE06": {"on_each_member's_sign": {"agree": 3, "disagree": 0, "too_close_to_tell": 1}, "on_each_pair's_order": {"agree": 5, "disagree": 0, "too_close_to_tell": 1}, "mean_difference": -0.17, "mean_absolute_difference_as_percent_of_the_mean_size": 48.9, "mean_absolute_difference_in_changes_between_members_as_percent_of_their_mean_size": 34.0}}}, {"quantity": "the (+1/0) level, in eV above the middle of each method's own gap", "methods_and_checks": ["Plane-wave DFT, of single defects or pairs in free-standing monolayers, in cells of 72 to 252 sites at Γ, with no spin–orbit coupling. Each charge's lowest shape and spin was searched for, and charged cells are corrected to a lone defect. HSE06, r²SCAN+rVV10 and rev-vdW-DF2 are relaxed on their own lattices. The screened hybrid, whose exact exchange follows the sheet's screening, is a single point on HSE06's structure. X_Y is X on a site of Y, v a vacancy, ad an adatom and i an interstitial. The levels missed their lab check, by about 15% of the gap against 12 that were measured on substrates, and ordered those no better than chance. HSE06's type of doping was right in 24 of 26 cases. No formation energy was checked against a measurement."], "members": [{"member": "-2%", "note": "HSE06's gap is 2.15 eV. In r²SCAN+rVV10 with spin–orbit coupling a carrier spreads over the cell, unlike in HSE06.", "HSE06": 0.47, "screened hybrid": 0.48, "r²SCAN+rVV10": 0.4, "rev-vdW-DF2": 0.24}, {"member": "0%", "note": "HSE06's gap is 2.08 eV. The defect overlaps its images, so this value depends on the cell's size. In r²SCAN+rVV10 it moves by +0.14 eV from Γ to the zone's boundary. In r²SCAN+rVV10, r²SCAN+rVV10 with spin–orbit coupling and r²SCAN+rVV10 in the large cell a carrier spreads over the cell, unlike in HSE06.", "HSE06": 0.57, "screened hybrid": 0.56, "r²SCAN+rVV10": 0.47, "rev-vdW-DF2": 0.31}, {"member": "+2%", "note": "HSE06's gap is 1.79 eV. A carrier spreads over the cell, so this is a shallow, band-like level whose depth is mostly set by the cell's size, above all in the screened hybrid. In r²SCAN+rVV10 it moves by +0.28 eV from Γ to the zone's boundary.", "HSE06": 0.47, "screened hybrid": 0.46, "r²SCAN+rVV10": 0.37, "rev-vdW-DF2": 0.34}, {"member": "+4%", "note": "HSE06's gap is 1.49 eV. A carrier spreads over the cell, so this is a shallow, band-like level whose depth is mostly set by the cell's size, above all in the screened hybrid. In r²SCAN+rVV10 it moves by +0.29 eV from Γ to the zone's boundary.", "HSE06": 0.33, "screened hybrid": 0.32, "r²SCAN+rVV10": 0.21, "rev-vdW-DF2": 0.21}], "agreement": {"margin": 0.1, "all methods": {"on_each_member's_sign": {"agree": 4, "disagree": 0}, "on_each_pair's_order": {"agree": 1, "disagree": 0, "too_close_to_tell": 5}}, "screened hybrid against HSE06": {"on_each_member's_sign": {"agree": 4, "disagree": 0}, "on_each_pair's_order": {"agree": 3, "disagree": 0, "too_close_to_tell": 3}, "mean_difference": -0.005, "mean_absolute_difference_as_percent_of_the_mean_size": 2.2, "mean_absolute_difference_in_changes_between_members_as_percent_of_their_mean_size": 8.3}, "r²SCAN+rVV10 against HSE06": {"on_each_member's_sign": {"agree": 4, "disagree": 0}, "on_each_pair's_order": {"agree": 3, "disagree": 0, "too_close_to_tell": 3}, "mean_difference": -0.0975, "mean_absolute_difference_as_percent_of_the_mean_size": 21.2, "mean_absolute_difference_in_changes_between_members_as_percent_of_their_mean_size": 20.8}, "rev-vdW-DF2 against HSE06": {"on_each_member's_sign": {"agree": 4, "disagree": 0}, "on_each_pair's_order": {"agree": 1, "disagree": 0, "too_close_to_tell": 5}, "mean_difference": -0.185, "mean_absolute_difference_as_percent_of_the_mean_size": 40.2, "mean_absolute_difference_in_changes_between_members_as_percent_of_their_mean_size": 72.2}}}, {"quantity": "the (0/-1) level, in eV above the middle of each method's own gap", "methods_and_checks": ["Plane-wave DFT, of single defects or pairs in free-standing monolayers, in cells of 72 to 252 sites at Γ, with no spin–orbit coupling. Each charge's lowest shape and spin was searched for, and charged cells are corrected to a lone defect. HSE06, r²SCAN+rVV10 and rev-vdW-DF2 are relaxed on their own lattices. The screened hybrid, whose exact exchange follows the sheet's screening, is a single point on HSE06's structure. X_Y is X on a site of Y, v a vacancy, ad an adatom and i an interstitial. The levels missed their lab check, by about 15% of the gap against 12 that were measured on substrates, and ordered those no better than chance. HSE06's type of doping was right in 24 of 26 cases. No formation energy was checked against a measurement."], "members": [{"member": "-2%", "note": "HSE06's gap is 2.15 eV. The defect overlaps its images, so this value depends on the cell's size. In r²SCAN+rVV10 it moves by +0.13 eV from Γ to the zone's boundary. In r²SCAN+rVV10 with spin–orbit coupling a carrier spreads over the cell, unlike in HSE06. At the charge -1, r²SCAN+rVV10 has another shape or spin than HSE06, and rev-vdW-DF2 starts from that.", "HSE06": 1.3, "screened hybrid": 1.29, "r²SCAN+rVV10": 1.17, "rev-vdW-DF2": 1.04}, {"member": "0%", "note": "HSE06's gap is 2.08 eV. The defect overlaps its images, so this value depends on the cell's size. In r²SCAN+rVV10 it moves by -0.14 eV from Γ to the zone's boundary. In r²SCAN+rVV10, r²SCAN+rVV10 with spin–orbit coupling and r²SCAN+rVV10 in the large cell a carrier spreads over the cell, unlike in HSE06.", "HSE06": 1.29, "screened hybrid": 1.25, "r²SCAN+rVV10": 1.24, "rev-vdW-DF2": 1.12}, {"member": "+2%", "note": "No such level was found in or near the gap."}, {"member": "+4%", "note": "No such level was found in or near the gap."}], "agreement": {"margin": 0.1, "all methods": {"on_each_member's_sign": {"agree": 2, "disagree": 0}, "on_each_pair's_order": {"agree": 0, "disagree": 0, "too_close_to_tell": 1}}, "screened hybrid against HSE06": {"on_each_member's_sign": {"agree": 2, "disagree": 0}, "on_each_pair's_order": {"agree": 0, "disagree": 0, "too_close_to_tell": 1}, "mean_difference": -0.025, "mean_absolute_difference_as_percent_of_the_mean_size": 1.9, "mean_absolute_difference_in_changes_between_members_as_percent_of_their_mean_size": null}, "r²SCAN+rVV10 against HSE06": {"on_each_member's_sign": {"agree": 2, "disagree": 0}, "on_each_pair's_order": {"agree": 0, "disagree": 0, "too_close_to_tell": 1}, "mean_difference": -0.09, "mean_absolute_difference_as_percent_of_the_mean_size": 6.9, "mean_absolute_difference_in_changes_between_members_as_percent_of_their_mean_size": null}, "rev-vdW-DF2 against HSE06": {"on_each_member's_sign": {"agree": 2, "disagree": 0}, "on_each_pair's_order": {"agree": 0, "disagree": 0, "too_close_to_tell": 1}, "mean_difference": -0.215, "mean_absolute_difference_as_percent_of_the_mean_size": 16.6, "mean_absolute_difference_in_changes_between_members_as_percent_of_their_mean_size": null}}}]}